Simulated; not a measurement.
{"series": "the step X–H → bare X + H in a nearby bond (X is the site's own atom), at the dangling bonds in a stack of SiO₂ on relaxed Si₀.₅Ge₀.₅(001)", "what_changes": "the site", "about": "These values are gathered from the members' own records, and the series may have further members that aren't given here. A pair of members is compared in the methods that have both. The methods disagree on it if two put it in opposite orders, each by more than any stated margin, and it's otherwise too close to tell if one is within that margin. Signs are counted likewise. A percentage is null where the mean size is within the margin. Agreement between methods doesn't show that they're right.", "quantities": [{"quantity": "the barrier from the start, in eV", "methods_and_checks": ["Plane-wave PAW DFT, with waves that fade out about a cutoff of 510 eV and end at 561, the one k-point (¼, ¼, ¼) and 0.01 eV of Gaussian smearing. A learned potential proposed each route, and r²SCAN and HSE06 each relaxed its ends and its elastic band, unless a member's note says otherwise. The other hybrids are single points on HSE06's path, and the other functionals on r²SCAN's. Each member has its own lowest route, so the partner atoms can differ, as well as what the series changes. A route has a start and an end. Each is this route's own local minimum, with the reactants or the products side by side, and their lowest form can lie well under it. Against 10 measured activation energies of H₂'s reaction with dangling bonds and of the H's loss, with zero-point terms, HSE06 was 0.35 eV off on average (16% of their size). That missed our marks, but beat predicting no change between like cases. The others' mean misses were: HISS 0.36 eV (17%), r²SCAN 0.39 eV (18%). At the Si and Ge of a channel, its barriers counted from H₂ in the gas were on average 0.33 eV too low (21%), and its energies to free an H atom 0.48 eV too high (18%). Some of the measured barriers count from H₂ dissolved in the oxide, which could move that first error by 0.1 eV (6%) either way. Those are all in Si, SiGe, SiC or SiO₂, and no other material's, passivant's or step's energy was checked."], "members": [{"member": "a dangling bond on Ge, backed by two Si and one Ge, at H106, 0.9 Å into the Si₀.₅Ge₀.₅ from interface 1, relaxed Si₀.₅Ge₀.₅(001) under SiO₂", "note": "In r²SCAN another route's end, with the products placed otherwise, lies 0.24 eV under this one's, so the barrier from there is that much higher.", "HSE06": 2.19, "HISS": 2.47, "r²SCAN": 2.11, "RPBE": 1.87}, {"member": "a dangling bond on Ge, backed by two Si and one Ge, at H107, 1.4 Å into the Si₀.₅Ge₀.₅ from interface 1, relaxed Si₀.₅Ge₀.₅(001) under SiO₂", "HSE06": 2.21, "HISS": 2.49, "r²SCAN": 2.14, "RPBE": 1.9}, {"member": "a dangling bond on Ge, backed by two Si and one Ge, at H112, 0.5 Å into the Si₀.₅Ge₀.₅ from interface 2, relaxed Si₀.₅Ge₀.₅(001) under SiO₂", "note": "In HSE06 the path from the end has to climb at least 0.50 eV out of a well past the top, which is more than its barrier. So no rate is given that way. In HSE06 the path passes a well of at least 0.50 eV, so it is more than one step, and only one of its tops was climbed. In r²SCAN the path from the end has to climb at least 0.73 eV out of a well past the top, which is more than its barrier. So no rate is given that way. In r²SCAN the path passes a well of at least 0.73 eV, so it is more than one step, and only one of its tops was climbed. In r²SCAN another route's end, with the products placed otherwise, lies 0.35 eV under this one's, so the barrier from there is that much higher.", "HSE06": 2.26, "HISS": 2.53, "r²SCAN": 2.19, "RPBE": 1.93}], "agreement": {"margin": 0.05, "all methods": {"on_each_member's_sign": {"agree": 3, "disagree": 0}, "on_each_pair's_order": {"agree": 1, "disagree": 0, "too_close_to_tell": 2}}, "HISS against HSE06": {"on_each_member's_sign": {"agree": 3, "disagree": 0}, "on_each_pair's_order": {"agree": 1, "disagree": 0, "too_close_to_tell": 2}, "mean_difference": 0.277, "mean_absolute_difference_as_percent_of_the_mean_size": 12.5, "mean_absolute_difference_in_changes_between_members_as_percent_of_their_mean_size": null}, "r²SCAN against HSE06": {"on_each_member's_sign": {"agree": 3, "disagree": 0}, "on_each_pair's_order": {"agree": 1, "disagree": 0, "too_close_to_tell": 2}, "mean_difference": -0.0733, "mean_absolute_difference_as_percent_of_the_mean_size": 3.3, "mean_absolute_difference_in_changes_between_members_as_percent_of_their_mean_size": null}, "RPBE against HSE06": {"on_each_member's_sign": {"agree": 3, "disagree": 0}, "on_each_pair's_order": {"agree": 1, "disagree": 0, "too_close_to_tell": 2}, "mean_difference": -0.32, "mean_absolute_difference_as_percent_of_the_mean_size": 14.4, "mean_absolute_difference_in_changes_between_members_as_percent_of_their_mean_size": null}}}, {"quantity": "the reverse barrier, in eV", "methods_and_checks": ["Plane-wave PAW DFT, with waves that fade out about a cutoff of 510 eV and end at 561, the one k-point (¼, ¼, ¼) and 0.01 eV of Gaussian smearing. A learned potential proposed each route, and r²SCAN and HSE06 each relaxed its ends and its elastic band, unless a member's note says otherwise. The other hybrids are single points on HSE06's path, and the other functionals on r²SCAN's. Each member has its own lowest route, so the partner atoms can differ, as well as what the series changes. A route has a start and an end. Each is this route's own local minimum, with the reactants or the products side by side, and their lowest form can lie well under it. Against 10 measured activation energies of H₂'s reaction with dangling bonds and of the H's loss, with zero-point terms, HSE06 was 0.35 eV off on average (16% of their size). That missed our marks, but beat predicting no change between like cases. The others' mean misses were: HISS 0.36 eV (17%), r²SCAN 0.39 eV (18%). At the Si and Ge of a channel, its barriers counted from H₂ in the gas were on average 0.33 eV too low (21%), and its energies to free an H atom 0.48 eV too high (18%). Some of the measured barriers count from H₂ dissolved in the oxide, which could move that first error by 0.1 eV (6%) either way. Those are all in Si, SiGe, SiC or SiO₂, and no other material's, passivant's or step's energy was checked."], "members": [{"member": "a dangling bond on Ge, backed by two Si and one Ge, at H106, 0.9 Å into the Si₀.₅Ge₀.₅ from interface 1, relaxed Si₀.₅Ge₀.₅(001) under SiO₂", "note": "In r²SCAN another route's end, with the products placed otherwise, lies 0.24 eV under this one's, so the barrier from there is that much higher.", "HSE06": 0.32, "HISS": 0.39, "r²SCAN": 0.3, "RPBE": 0.24}, {"member": "a dangling bond on Ge, backed by two Si and one Ge, at H107, 1.4 Å into the Si₀.₅Ge₀.₅ from interface 1, relaxed Si₀.₅Ge₀.₅(001) under SiO₂", "HSE06": 0.57, "HISS": 0.68, "r²SCAN": 0.55, "RPBE": 0.42}, {"member": "a dangling bond on Ge, backed by two Si and one Ge, at H112, 0.5 Å into the Si₀.₅Ge₀.₅ from interface 2, relaxed Si₀.₅Ge₀.₅(001) under SiO₂", "note": "In HSE06 the path from the end has to climb at least 0.50 eV out of a well past the top, which is more than its barrier. So no rate is given that way. In HSE06 the path passes a well of at least 0.50 eV, so it is more than one step, and only one of its tops was climbed. In r²SCAN the path from the end has to climb at least 0.73 eV out of a well past the top, which is more than its barrier. So no rate is given that way. In r²SCAN the path passes a well of at least 0.73 eV, so it is more than one step, and only one of its tops was climbed. In r²SCAN another route's end, with the products placed otherwise, lies 0.35 eV under this one's, so the barrier from there is that much higher.", "HSE06": 0.31, "HISS": 0.39, "r²SCAN": 0.31, "RPBE": 0.22}], "agreement": {"margin": 0.05, "all methods": {"on_each_member's_sign": {"agree": 3, "disagree": 0}, "on_each_pair's_order": {"agree": 2, "disagree": 0, "too_close_to_tell": 1}}, "HISS against HSE06": {"on_each_member's_sign": {"agree": 3, "disagree": 0}, "on_each_pair's_order": {"agree": 2, "disagree": 0, "too_close_to_tell": 1}, "mean_difference": 0.0867, "mean_absolute_difference_as_percent_of_the_mean_size": 21.7, "mean_absolute_difference_in_changes_between_members_as_percent_of_their_mean_size": 15.4}, "r²SCAN against HSE06": {"on_each_member's_sign": {"agree": 3, "disagree": 0}, "on_each_pair's_order": {"agree": 2, "disagree": 0, "too_close_to_tell": 1}, "mean_difference": -0.0133, "mean_absolute_difference_as_percent_of_the_mean_size": 3.3, "mean_absolute_difference_in_changes_between_members_as_percent_of_their_mean_size": 7.7}, "RPBE against HSE06": {"on_each_member's_sign": {"agree": 3, "disagree": 0}, "on_each_pair's_order": {"agree": 2, "disagree": 0, "too_close_to_tell": 1}, "mean_difference": -0.107, "mean_absolute_difference_as_percent_of_the_mean_size": 26.7, "mean_absolute_difference_in_changes_between_members_as_percent_of_their_mean_size": 26.9}}}, {"quantity": "the reaction energy, in eV", "methods_and_checks": ["Plane-wave PAW DFT, with waves that fade out about a cutoff of 510 eV and end at 561, the one k-point (¼, ¼, ¼) and 0.01 eV of Gaussian smearing. A learned potential proposed each route, and r²SCAN and HSE06 each relaxed its ends and its elastic band, unless a member's note says otherwise. The other hybrids are single points on HSE06's path, and the other functionals on r²SCAN's. Each member has its own lowest route, so the partner atoms can differ, as well as what the series changes. A route has a start and an end. Each is this route's own local minimum, with the reactants or the products side by side, and their lowest form can lie well under it. Against 10 measured activation energies of H₂'s reaction with dangling bonds and of the H's loss, with zero-point terms, HSE06 was 0.35 eV off on average (16% of their size). That missed our marks, but beat predicting no change between like cases. The others' mean misses were: HISS 0.36 eV (17%), r²SCAN 0.39 eV (18%). At the Si and Ge of a channel, its barriers counted from H₂ in the gas were on average 0.33 eV too low (21%), and its energies to free an H atom 0.48 eV too high (18%). Some of the measured barriers count from H₂ dissolved in the oxide, which could move that first error by 0.1 eV (6%) either way. Those are all in Si, SiGe, SiC or SiO₂, and no other material's, passivant's or step's energy was checked."], "members": [{"member": "a dangling bond on Ge, backed by two Si and one Ge, at H106, 0.9 Å into the Si₀.₅Ge₀.₅ from interface 1, relaxed Si₀.₅Ge₀.₅(001) under SiO₂", "note": "In r²SCAN another route's end, with the products placed otherwise, lies 0.24 eV under this one's, so the barrier from there is that much higher.", "HSE06": 1.87, "HISS": 2.07, "r²SCAN": 1.81, "RPBE": 1.63}, {"member": "a dangling bond on Ge, backed by two Si and one Ge, at H107, 1.4 Å into the Si₀.₅Ge₀.₅ from interface 1, relaxed Si₀.₅Ge₀.₅(001) under SiO₂", "HSE06": 1.65, "HISS": 1.8, "r²SCAN": 1.59, "RPBE": 1.48}, {"member": "a dangling bond on Ge, backed by two Si and one Ge, at H112, 0.5 Å into the Si₀.₅Ge₀.₅ from interface 2, relaxed Si₀.₅Ge₀.₅(001) under SiO₂", "note": "In HSE06 the path from the end has to climb at least 0.50 eV out of a well past the top, which is more than its barrier. So no rate is given that way. In HSE06 the path passes a well of at least 0.50 eV, so it is more than one step, and only one of its tops was climbed. In r²SCAN the path from the end has to climb at least 0.73 eV out of a well past the top, which is more than its barrier. So no rate is given that way. In r²SCAN the path passes a well of at least 0.73 eV, so it is more than one step, and only one of its tops was climbed. In r²SCAN another route's end, with the products placed otherwise, lies 0.35 eV under this one's, so the barrier from there is that much higher.", "HSE06": 1.95, "HISS": 2.15, "r²SCAN": 1.89, "RPBE": 1.71}], "agreement": {"margin": 0.05, "all methods": {"on_each_member's_sign": {"agree": 3, "disagree": 0}, "on_each_pair's_order": {"agree": 3, "disagree": 0}}, "HISS against HSE06": {"on_each_member's_sign": {"agree": 3, "disagree": 0}, "on_each_pair's_order": {"agree": 3, "disagree": 0}, "mean_difference": 0.183, "mean_absolute_difference_as_percent_of_the_mean_size": 10.1, "mean_absolute_difference_in_changes_between_members_as_percent_of_their_mean_size": 16.7}, "r²SCAN against HSE06": {"on_each_member's_sign": {"agree": 3, "disagree": 0}, "on_each_pair's_order": {"agree": 3, "disagree": 0}, "mean_difference": -0.06, "mean_absolute_difference_as_percent_of_the_mean_size": 3.3, "mean_absolute_difference_in_changes_between_members_as_percent_of_their_mean_size": 0.0}, "RPBE against HSE06": {"on_each_member's_sign": {"agree": 3, "disagree": 0}, "on_each_pair's_order": {"agree": 3, "disagree": 0}, "mean_difference": -0.217, "mean_absolute_difference_as_percent_of_the_mean_size": 11.9, "mean_absolute_difference_in_changes_between_members_as_percent_of_their_mean_size": 23.3}}}, {"quantity": "the top's height over the separated reactants, with the site neutral, any molecule in the gas and any carrier at the band edge of Si₀.₅Ge₀.₅, in eV", "methods_and_checks": ["Plane-wave PAW DFT, with waves that fade out about a cutoff of 510 eV and end at 561, the one k-point (¼, ¼, ¼) and 0.01 eV of Gaussian smearing. A learned potential proposed each route, and r²SCAN and HSE06 each relaxed its ends and its elastic band, unless a member's note says otherwise. The other hybrids are single points on HSE06's path, and the other functionals on r²SCAN's. Each member has its own lowest route, so the partner atoms can differ, as well as what the series changes. A route has a start and an end. Each is this route's own local minimum, with the reactants or the products side by side, and their lowest form can lie well under it. Against 10 measured activation energies of H₂'s reaction with dangling bonds and of the H's loss, with zero-point terms, HSE06 was 0.35 eV off on average (16% of their size). That missed our marks, but beat predicting no change between like cases. The others' mean misses were: HISS 0.36 eV (17%), r²SCAN 0.39 eV (18%). At the Si and Ge of a channel, its barriers counted from H₂ in the gas were on average 0.33 eV too low (21%), and its energies to free an H atom 0.48 eV too high (18%). Some of the measured barriers count from H₂ dissolved in the oxide, which could move that first error by 0.1 eV (6%) either way. Those are all in Si, SiGe, SiC or SiO₂, and no other material's, passivant's or step's energy was checked."], "members": [{"member": "a dangling bond on Ge, backed by two Si and one Ge, at H106, 0.9 Å into the Si₀.₅Ge₀.₅ from interface 1, relaxed Si₀.₅Ge₀.₅(001) under SiO₂", "note": "In r²SCAN another route's end, with the products placed otherwise, lies 0.24 eV under this one's, so the barrier from there is that much higher.", "HSE06": 2.19, "HISS": 2.46, "r²SCAN": 2.11, "RPBE": 1.86}, {"member": "a dangling bond on Ge, backed by two Si and one Ge, at H107, 1.4 Å into the Si₀.₅Ge₀.₅ from interface 1, relaxed Si₀.₅Ge₀.₅(001) under SiO₂", "HSE06": 2.21, "HISS": 2.48, "r²SCAN": 2.14, "RPBE": 1.9}, {"member": "a dangling bond on Ge, backed by two Si and one Ge, at H112, 0.5 Å into the Si₀.₅Ge₀.₅ from interface 2, relaxed Si₀.₅Ge₀.₅(001) under SiO₂", "note": "In HSE06 the path from the end has to climb at least 0.50 eV out of a well past the top, which is more than its barrier. So no rate is given that way. In HSE06 the path passes a well of at least 0.50 eV, so it is more than one step, and only one of its tops was climbed. In r²SCAN the path from the end has to climb at least 0.73 eV out of a well past the top, which is more than its barrier. So no rate is given that way. In r²SCAN the path passes a well of at least 0.73 eV, so it is more than one step, and only one of its tops was climbed. In r²SCAN another route's end, with the products placed otherwise, lies 0.35 eV under this one's, so the barrier from there is that much higher.", "HSE06": 2.26, "HISS": 2.53, "r²SCAN": 2.19, "RPBE": 1.93}], "agreement": {"margin": 0.05, "all methods": {"on_each_member's_sign": {"agree": 3, "disagree": 0}, "on_each_pair's_order": {"agree": 1, "disagree": 0, "too_close_to_tell": 2}}, "HISS against HSE06": {"on_each_member's_sign": {"agree": 3, "disagree": 0}, "on_each_pair's_order": {"agree": 1, "disagree": 0, "too_close_to_tell": 2}, "mean_difference": 0.27, "mean_absolute_difference_as_percent_of_the_mean_size": 12.2, "mean_absolute_difference_in_changes_between_members_as_percent_of_their_mean_size": null}, "r²SCAN against HSE06": {"on_each_member's_sign": {"agree": 3, "disagree": 0}, "on_each_pair's_order": {"agree": 1, "disagree": 0, "too_close_to_tell": 2}, "mean_difference": -0.0733, "mean_absolute_difference_as_percent_of_the_mean_size": 3.3, "mean_absolute_difference_in_changes_between_members_as_percent_of_their_mean_size": null}, "RPBE against HSE06": {"on_each_member's_sign": {"agree": 3, "disagree": 0}, "on_each_pair's_order": {"agree": 1, "disagree": 0, "too_close_to_tell": 2}, "mean_difference": -0.323, "mean_absolute_difference_as_percent_of_the_mean_size": 14.6, "mean_absolute_difference_in_changes_between_members_as_percent_of_their_mean_size": null}}}]}